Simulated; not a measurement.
{"formula": "CdZnSeS", "space_group": "P3m1", "property": "electric field gradients and quadrupole couplings", "method": {"name": "r²SCAN", "program": "dft", "known_error": "In our tests on 74 crystals, 83 quadrupole couplings of various elements lay typically 10% from the measured ones, and within 25% four times in five, though small ones can be far off."}, "notes": ["The gradients are for atoms at rest. Vzz is the tensor's principal value of largest size. A coupling is the size of eQVzz/h, for the isotope's tabulated quadrupole moment Q (Stone, IAEA, INDC(NDS)-0833, 2021).", "The remaining notes are on the crystal's structure and ground state.", "The gap in r²SCAN is typically 20 to 30% too narrow, by our tests."], "values": {"sites": {"Cd": {"Vzz_1e21_V_per_m2": 0.56, "asymmetry": 0.0}, "Zn": {"Vzz_1e21_V_per_m2": -1.33, "asymmetry": 0.0, "Vzz_axis": "along c (towards a neighbouring S)", "isotope": "67Zn", "quadrupole_coupling_size_MHz": 3.92, "highest_NQR_line_MHz": 1.17}, "Se": {"Vzz_1e21_V_per_m2": -0.4, "asymmetry": 0.0}, "S": {"Vzz_1e21_V_per_m2": 1.43, "asymmetry": 0.0, "isotope": "33S", "quadrupole_coupling_size_MHz": 2.4, "highest_NQR_line_MHz": 1.2}}}, "structure": {"cell": {"a": 4.074, "c": 6.691}, "sites": [["Cd", "1a", 0, 0, 0], ["Zn", "1b", "1/3", "2/3", 0.4852], ["Se", "1a", 0, 0, 0.6043], ["S", "1b", "1/3", "2/3", 0.1374]], "relaxed_in": "r²SCAN", "starting_structure": "a calculated one from the Open Quantum Materials Database"}, "ground_state": {"method": "r²SCAN", "program": "dft", "energy_above_hull_meV_per_atom": 41, "magnetic_order": "none"}, "run_times": {"this_property": ["r²SCAN single point with electric field gradients (4 atoms, 450 k-points): 8 s on 4 vCPUs (AMD EPYC)."]}}